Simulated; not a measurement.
{"formula": "Rb3PaTe4", "space_group": "Cmmm", "property": "effective masses", "method": {"name": "r²SCAN+rVV10 without spin–orbit coupling or phonons, as the bare bands' conductivity masses, averaged over each edge's carriers at 300 K", "program": "The DFT code and BoltzTraP2 26.3.1"}, "notes": ["A carrier's mass is the harmonic mean over directions.", "The distance to the next band is the least at one k-point, among the states within 0.1 eV of the edge.", "Values are capped at 50 mₑ. A heavier mass is only rough, and the interpolation's noise can make it far too light.", "In reality an actinide's 5f bands are much changed by spin–orbit coupling and by correlation, which are left out, so the figures for any edge that is made of them are only a rough guide.", "Coordinates of k are in the reciprocal axes of the conventional cell.", "The remaining notes are on the crystal's structure and ground state.", "Few compounds of Pa have been made, so a missing competing phase is likelier than usual.", "Without spin–orbit coupling, a narrow gap in r²SCAN+rVV10 of a compound of Sb, Te, Hg or Tl can be too wide as well as too narrow.", "With spin–orbit coupling a gap in r²SCAN+rVV10 is usually too narrow, so it needn't be nearer the real one than the gap without."], "caution": "Some of these results are doubtful; see the notes after them.", "values": {"electron_mass_mₑ": 7.9, "electron_masses_by_direction_mₑ": {"along c": 2.7, "along a": "over 50", "along b": "over 50"}, "electron_density_of_states_mass_mₑ": 13, "effective_density_of_conduction_states_at_300_K_per_cm3": 1.2e+21, "conduction_bottom_at": "zone-boundary point k = (0.5, 0.5, 0.5)", "distance_to_the_next_conduction_band_eV": 0.0, "hole_mass_mₑ": 1.1, "hole_masses_by_direction_mₑ": {"along c": 0.91, "along a": 1.2, "along b": 1.2}, "hole_density_of_states_mass_mₑ": 1.0, "effective_density_of_valence_states_at_300_K_per_cm3": 2.6e+19, "valence_top_at": "zone-boundary point k = (0, 1, 0)", "distance_to_the_next_valence_band_eV": 0.22}, "structure": {"cell": {"a": 10.26, "b": 13.972, "c": 4.68}, "sites": [["Rb", "2a", 0, 0, 0], ["Rb", "4f", 0.25, 0.25, 0.5], ["Pa", "2b", 0.5, 0, 0], ["Te", "4h", 0.3011, 0, 0.5], ["Te", "4i", 0, 0.2908, 0]], "relaxed_in": "r²SCAN+rVV10", "starting_structure": "a calculated one from the Alexandria database"}, "ground_state": {"method": "r²SCAN+rVV10", "program": "dft", "energy_above_hull_meV_per_atom": 15, "magnetic_order": "none"}, "notes_on_the_results": {"notes": ["Electrons, whose edge lies at the zone-boundary point k = (0.5, 0.5, 0.5): 2.71 mₑ along c, 100 along a and 1700 along b, with a harmonic mean of 7.90. Their density-of-states mass, with all bands and valleys, is 13.4 mₑ. At the edge's own wavevector, the next band lies 0.02 eV higher. Among the states within 0.1 eV of the edge, that vertical distance falls to zero."], "on_the_method": {"known_error": "We have no test on bands as narrow as its electrons', whose masses depend strongly on the functional, and whose real carriers often hop as small polarons."}}, "run_times": {"this_property": ["r²SCAN+rVV10 single point with band energies, 2 runs (8 atoms, 72 k-points): 11 s (bands at 1 k-point) and 22 s (bands at 36 k-points) on 4 vCPUs (Intel Xeon).", "r²SCAN+rVV10 single point with band energies, 4 runs (8 atoms, 72 k-points): from 12 s to 25 s (both of those: bands at 217 k-points) on 16 vCPUs (Intel Xeon), summing to 69 s.", "BoltzTraP2, band interpolation and Boltzmann transport (8 atoms, 7 bands, 430 irreducible k-points): 3 s on 4 vCPUs (AMD EPYC).", "Together these used 21 vCPU-minutes."]}}